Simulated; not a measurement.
{"formula": "Ir2NiSi", "space_group": "I4/mcm", "property": "phonon-limited electrical resistivity", "method": {"name": "An attempt at harmonic phonons and their coupling to the electrons by linear response in r²SCAN, without spin–orbit coupling, and then at the Boltzmann equation, whose result our own script scales to the converged plasma energy", "program": "dft", "known_error": "In our tests it gave 0.35 to 1.6 times the measured resistivities of 37 compounds, and typically 0.85 times."}, "notes": ["By Drude's formula, the resistivity is scaled from the plasma energy on the Fermi surface's mesh to the converged one. The mean free path isn't scaled, and its change with the mesh isn't given. With an eighth of the points on the mesh for the Fermi surface, the resistivity comes out within 1%, and the wire's differs by under 1%. The full mesh's density of states is within 3% of the converged one. The phonons' own mesh wasn't refined. At q = (0.5, 0, 0.5) in the reciprocal axes of the cell that is given, where a distortion would double the primitive cell, the phonons are merely interpolated, so an instability there could be missed.", "Spin–orbit coupling is left out, which may matter with Ir."], "caution": "Some of these results are doubtful; see the notes after them.", "structure": {"cell": {"a": 5.223, "c": 7.585}, "sites": [["Ir", "8h", 0.1878, 0.6878, 0], ["Ni", "4a", 0, 0, 0.25], ["Si", "4b", 0, 0.5, 0.25]], "relaxed_in": "r²SCAN", "starting_structure": "a calculated one, made by putting other elements into a structure from the Materials Project or the Crystallography Open Database and relaxing it with the learned potential PET-OMat"}, "values": {"resistivity_300K_microohm_cm": null}, "ground_state": {"method": "r²SCAN", "program": "dft", "energy_above_hull_meV_per_atom": 2, "magnetic_order": "ferromagnetic"}, "notes_on_the_results": {"notes": ["No value is given. The ground state has moments, which a run in PBEsol didn't keep, and this calculation is of the crystal without them.", "The run's numbers follow all the same. They may be far off.", "The DFT code relaxed the crystal again in r²SCAN, where its volume is 0.2% smaller. Linear response gave its harmonic phonons and their coupling to the electrons, on a mesh that stands for a supercell 13 Å wide. The electrons' smearing of 0.4 eV, with which the phonons were calculated, can hide a weak charge-density wave. For the sums over the Fermi surface, the phonons and their coupling were interpolated onto a much denser mesh.", "By the Boltzmann equation, phonons give a perfect crystal 38.6 μΩ cm at 300 K, as the inverse of its mean conductivity. It is 42.1 in the plane of a and b, and 33.1 along c.", "Carriers, in r²SCAN: a plasma energy of 3.18 eV, 0.58 states per eV per atom at the Fermi level, and a root mean square speed of 0.29 × 10⁶ m/s. The plasma energy is a root mean square over directions. It is 3.06 in the plane of a and b, and 3.41 along c.", "Scattering: λ = 0.33, and λ_tr = 0.33 with each collision counted by how much it turns the current. Half of λ_tr comes from phonons under 18.5 meV. The lifetime, by Drude's formula, is 12.5 fs.", "In μΩ cm, the resistivity is 1207 λ_tr over the square of the plasma energy in eV, times 0.95 for how fully 300 K excites the phonons, and times 1.03 for the rest: the current favours the states that scatter least, and the bands change within kT of the Fermi level. With only the temperature and the phonons' excitation changed, as in Ziman's formula, it rises by 0.364% per K at 300 K, and falls to 6.05 μΩ cm at 77 K, where that formula errs high. Half of the resistivity at 77 K comes from phonons under 11.9 meV.", "The mean free path, weighted by the current, is 4.70 nm. A square wire 8 nm wide along c, the best of three directions at right angles, would have 46.6 μΩ cm, if its walls scatter every electron diffusely. Wires in other directions may differ: in our two tests on cubic metals, they gave up to 7% more in NiAl, and about twice as much in ReO₃.", "The remaining notes are on the crystal's structure and ground state.", "DFT often gives a metal weak moments that the real one lacks, so this one's may not be real."]}, "run_times": {"this_property": ["r²SCAN single point, 2 runs (8 atoms): 5 s (5×5×5 k-mesh) and 16 s (10×10×10 k-mesh) on 4 vCPUs (Intel Xeon).", "r²SCAN relaxation (8 atoms, 7×7×7 k-mesh, 5 steps): 14 s on 4 vCPUs (Intel Xeon).", "r²SCAN DFPT electron–phonon coupling with its ground state, Boltzmann resistivity and Eliashberg equations (8 atoms, 432 k-points, 16-point q-mesh, 8,192-point fine k- and q-mesh): 75 min on 60 vCPUs (Intel Xeon).", "Together these used 75 vCPU-hours."]}}